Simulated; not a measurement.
{"formula": "Ca2LaSnO", "space_group": "P4/mmm", "property": "electric field gradients and quadrupole couplings", "method": {"name": "r²SCAN", "program": "dft", "known_error": "In our tests on 74 crystals, 83 quadrupole couplings of various elements lay typically 10% from the measured ones, and within 25% four times in five, though small ones can be far off."}, "notes": ["The gradients are for atoms at rest. Vzz is the tensor's principal value of largest size. A coupling is the size of eQVzz/h, for the isotope's tabulated quadrupole moment Q (Stone, IAEA, INDC(NDS)-0833, 2021).", "Spin–orbit coupling is left out, which can move the gradients at and beside Sn. In our tests it moved some heavy elements' by next to nothing, and Bi's in Bi₂Se₃ by over half."], "caution": "Some of these results are doubtful; see the notes after them.", "values": {"sites": {"Ca": {"Vzz_1e21_V_per_m2": -2.68, "asymmetry": 0.44, "isotope": "43Ca", "quadrupole_coupling_size_MHz": 2.65, "highest_NQR_line_MHz": 0.556}, "La": {"Vzz_1e21_V_per_m2": -9.29, "asymmetry": 0.0, "Vzz_axis": "along c (towards a neighbouring O)", "isotope": "139La", "quadrupole_coupling_size_MHz": 46.3, "highest_NQR_line_MHz": 9.92}, "Sn": {"Vzz_1e21_V_per_m2": 6.68, "asymmetry": 0.0}, "O": {"Vzz_1e21_V_per_m2": -1.97, "asymmetry": 0.0, "isotope": "17O", "quadrupole_coupling_size_MHz": 1.22, "highest_NQR_line_MHz": 0.367}}}, "structure": {"cell": {"a": 4.868, "c": 5.016}, "sites": [["Ca", "2e", 0, 0.5, 0.5], ["La", "1a", 0, 0, 0], ["Sn", "1c", 0.5, 0.5, 0], ["O", "1b", 0, 0, 0.5]], "relaxed_in": "r²SCAN", "starting_structure": "a calculated one from the Alexandria database"}, "ground_state": {"method": "r²SCAN", "program": "dft", "energy_above_hull_meV_per_atom": 82, "magnetic_order": "none"}, "notes_on_the_results": {"notes": ["At Ca, Sn and O, a coarser mesh of k-points may change the gradient by up to a quarter, or by 0.04 × 10²¹ V/m² where it is small."]}, "run_times": {"this_property": ["r²SCAN single point with electric field gradients, 2 runs (5 atoms): 10 s (1,568 k-points) and 19 s (3,168 k-points) on 4 vCPUs (AMD EPYC)."]}}